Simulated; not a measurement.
{"formula": "CrTiSnO6", "space_group": "P4_2nm", "property": "piezoelectric response", "method": {"name": "r²SCAN+U (U = 1 eV on Cr and 1.4 eV on Ti), from the Berry phases and stresses of strained cells, the Born charges and the vibrations at Γ, at 0 K", "program": "dft", "known_error": "In our tests of r²SCAN on three crystals like wurtzite, d₃₃ was 2 to 20% from the measured one, and a soft crystal's coefficients, or those whose electrons' and atoms' parts largely cancel, can be much further off; none of those tests was on a magnet."}, "notes": ["The values leave out spin–orbit coupling.", "The remaining notes are on the crystal's structure and ground state.", "r²SCAN+U can choose the wrong magnetic order, or give one to a crystal that really has none."], "caution": "Some of these results are doubtful; see the notes after them.", "values": {"largest_longitudinal_e_C_per_m2": null, "largest_longitudinal_d_pC_per_N": null, "largest_shear_d_pC_per_N": null, "size_of_hydrostatic_d_pC_per_N": null, "largest_longitudinal_g_mV_m_per_N": null, "largest_thickness_coupling_k2_percent": null, "largest_shear_thickness_coupling_k2_percent": null, "largest_clamped_film_e31f_C_per_m2": null, "largest_harvesting_figure_GPa": null, "e_C_per_m2": null, "d_pC_per_N": null}, "structure": {"cell": {"a": 4.584, "c": 9.134}, "sites": [["Cr", "2a", 0, 0, 0], ["Ti", "2a", 0, 0, 0.3295], ["Sn", "2a", 0, 0, 0.6675], ["O", "4c", 0.1868, 0.1868, 0.166], ["O", "4c", 0.1991, 0.1991, 0.8433], ["O", "4c", 0.2078, 0.2078, 0.4952]], "relaxed_in": "r²SCAN+U (U = 1 eV on Cr and 1.4 eV on Ti)", "starting_structure": "a calculated one from the Alexandria database"}, "ground_state": {"method": "r²SCAN+U", "program": "dft", "energy_above_hull_meV_per_atom": 67, "magnetic_order": "ferromagnetic", "kind_of_order_is_decided_in_this_method": false}, "notes_on_the_results": {"notes": ["Those differ slightly, which adds to the error of any difference between the runs, and can by itself fail a check.", "No reliable coefficients were found. The lowest vibration at Γ has a frequency of 13i cm⁻¹, which is within its error of zero, so the calculation can't tell whether the crystal would distort. That vibration's kinetic energy is 40% O, 37% Ti and 21% Sn.", "The remaining notes are on the crystal's structure and ground state.", "The magnetic order is undecided, since the lowest states are too close to rank with confidence.", "The gap depends on the order: in r²SCAN+U and on the same k-points, another state, with opposed spins and no net moment, has a gap that is 0.28 eV wider.", "In our tests on oxides of tetravalent or pentavalent Cr, so narrow a gap in r²SCAN with a U was typically a quarter of HSE06's. So it may be several times too narrow, though the only one that we could set against measurement was too wide."]}, "run_times": {"this_property": ["r²SCAN+U finite-difference Γ-point phonons with their ground state (18 atoms, 192 k-points, spin-polarised): 8.6 min on 16 vCPUs (AMD EPYC).", "r²SCAN+U single point with Berry-phase polarisation, 22 runs (18 atoms, 256 k-points, spin-polarised): 19 to 65 s each on 16 vCPUs (AMD EPYC), summing to 15 min.", "HSE06 single point (18 atoms, 75 k-points, spin-polarised): 3.3 min on 16 vCPUs (AMD EPYC).", "HSE06 DFPT permittivity and Born charges with their ground state (18 atoms, 75 k-points, further k-points of its own for the field's response, spin-polarised): 5.8 min on 32 vCPUs (AMD EPYC).", "r²SCAN+U finite-difference Γ-point phonons with their ground state (18 atoms, 810 k-points, spin-polarised): 48 min on 16 vCPUs (AMD EPYC).", "Together these used 23 vCPU-hours."]}}